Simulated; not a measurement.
{"property": "capture of carriers at a defect's level", "host": "α-quartz SiO₂", "formula": "SiO2", "space_group": "P3_221", "defect": "a vacancy of Si", "symbol": "v_Si", "level": "(0/-1)", "method": "Every value is calculated by DFT, and not measured, in our plane-wave PAW DFT code. Each is under its method's name: the screened hybrid HSE06; DD-r²SCAN, which is r²SCAN with a share of 1/ε∞ = 0.417 of unscreened exact exchange; the middle-range hybrid HISS; or plain r²SCAN, whose gap is too narrow. The cell has 144 sites, on r²SCAN's lattice, with one mean-value k-point and smooth cutoffs centred on 510 eV (HSE06 and HISS) and 540 eV (DD-r²SCAN and r²SCAN). Each charge's start came from a search of many sites, shapes and spins in r²SCAN and HSE06, on an earlier build. HSE06 relaxed those starts. To find two states that a downhill path joins, one charge's structure is then given the other charge and relaxed. Each method relaxed both states at those spins, and followed each along the line through the minima, with closed shells kept unpolarised. Lower electronic states were searched for at both minima's structures, and not at the other points. The points take a looser SCF tolerance than the default, which moved a test's energy by under 0.2 meV. Where the carrier leaves its orbital on the defect, the difference of the two curves is extended as a straight line. Levels have Kumagai and Oba's correction (Phys. Rev. B 89, 195205), and count from that method's own band edges. The ions beyond the cell are added, as a second vibration that a point charge displaces, to the relaxation energies, Huang–Rhys factors, light, barriers and cross-sections. Cross-sections follow Alkauskas, Yan and Van de Walle (Phys. Rev. B 90, 075202), on each method's anharmonic curves. All take HSE06's electron–phonon coupling with the bands within 26 meV of the edge, uncorrected for the cell's charge, and a point charge's Sommerfeld factor at HSE06's harmonic mean mass. That analysis is by our own code. There is no spin–orbit coupling, dispersion term, vibrational entropy or narrowing of the gap by vibrations.", "lab_check": {"result": "This kind missed most of the marks that were set before it was compared with measurements. Only its levels passed. The figures are HSE06's, mostly for Si, Ge and GaN, and no gate oxide or silicon nitride was checked.", "levels": "Passed in HSE06 and DD-r²SCAN, and missed in the other two. 55 of 57 were found, and missed by 0.13 eV on average (10% of the gap), and by up to 0.67. DD-r²SCAN's missed by 0.13, HISS's by 0.18 and r²SCAN's by 0.28. Differences within a host missed by 0.14 eV, which is 90% of their mean size, though those over 0.2 eV had the right sign in 93% of pairs. The only three in oxides (Ga₂O₃ and ZnO) were all about 0.4 eV too shallow (34 to 71% of their depth). HSE06's gaps of GaN and AlN are 8% too narrow, and the other hybrids' 5 to 16% too wide. Oxides' gaps may be further off.", "relaxation_energies": "Missed. 20 were too large by 0.17 eV on average (53% of the measured mean), as an offset and not a factor, and the other hybrids' were larger still. In GaN about 0.07 eV of that comes from how the measured ones are defined. Changes within a host were good to 28%, and those over 0.1 eV had the right sign in 96% of pairs. Ten phonon energies were 37% too low, largely as they leave out the ions beyond the cell.", "light": "Missed. All 16 energies were too low, by 0.45 eV on average (17%; DD-r²SCAN's missed by 12% and HISS's by 11%) and by up to 1.3 in ZnO, though changes over 0.2 eV within a host all had the right sign. Ten widths in GaN were within 11% on average, but their order was unreliable.", "cross_sections": "Missed badly. 30 of 44 got a value. The 16 that release under three times their relaxation energy were off by a median factor of 10, and by up to 10⁵. The other 14 were off by a median factor of about 6,000, and by up to 10¹⁰ or more, nearly all too low, as were all 7 at attractive centres.", "barriers": "Missed. The cross-sections' own had a value for only 11, which missed by 0.02 eV on average, or as much as their size. Of the 16 classical barriers on the curves, 8 were under 0.1 eV, and the rest were 0.12 to 2.3 eV. So a high barrier or a small cross-section here doesn't show that the real capture is slow."}, "known_error": "A random sample, of 69 levels of 25 defects, was repeated in HSE06 in a cell about twice as large, at one k-point. In gaps over 2 eV the levels moved by 0.3% of the gap on average, the relaxation energies by 1.5% of their mean and the barriers by 5% of theirs. In narrower gaps those were 1.3%, 7% and 27%, the last mostly in a few cases. Cross-sections typically moved under twofold, but at worst by over 10⁵ (in Ge). By the later, fuller set of those repeats, about one in nine distances between the minima, and one in seven Huang–Rhys factors, moved by 10% or more. Searching 26 crossings in all coordinates changed their barriers by about 20% of their mean, and lowered 5 by over 0.1 eV. In a small cell, VASP's HSE06 repeated 172 sums of the two relaxation energies to 0.3% of their mean in the wider gaps, and to 0.5% in the narrower. In one more it ended in another electronic state, and was 55% higher. A barrier that rests on an extended curve is rough. Searching 61 defects again, with three times the random moves, found a lower state at 7 of their 183 stable charges (4%).", "definitions": "Q is the mass-weighted distance along the straight line from the higher charge's minimum (x = 0) to the lower's (x = 1). A charge's relaxation energy is its energy at the other's structure above its own minimum. Its phonon energy is from the cell's curvature along Q about that minimum, and its Huang–Rhys factor counts the phonons in its relaxation. A barrier on the curves is the least classical energy at which the two states meet, with the carrier at its band's edge. Tunnelling or a crossing off the line can make a real activation energy far lower, and a repulsive centre's field adds to it. Marcus's is (released − λ)²/4λ, for the mean relaxation energy λ, where the two are within twofold. A capture is inverted if it releases more than the final charge's relaxation energy. Light's energies are vertical ones, between the level and that band's edge. They're given where they lie in the gap and both charges keep the carrier on the defect, and don't show that it glows. A width is at half height, for a Gaussian. It takes one vibration along the line for all those in the cell, and so is narrower than they would give wherever soft and stiff ones both take part. A cross-section is for direct capture by many phonons alone, into one final structure, and is the coefficient over √(3kT/m), with the density-of-states mass. It leaves out capture through excited or hydrogen-like states, other vibrations, Auger capture and light, so a real one can be far larger. The carrier is taken to be in its band, though many oxides trap holes by themselves. A host's atom between the sites, with an empty site beside it, has sometimes just swung aside by about 1 Å, with its bonds whole. A small v is a vacancy.", "notes_with_values_in_HSE06_unless_they_name_another_method": ["Some of these results are doubtful; see the notes after them."], "band_gap_eV": {"HSE06": 7.82, "DD-r²SCAN": 10.58, "HISS": 8.97, "r²SCAN": 6.61}, "level_above_valence_band_eV": {"HSE06": 3.33, "DD-r²SCAN": 5.09, "HISS": 4.04, "r²SCAN": 2.32}, "distance_between_the_minima_u½Å": {"HSE06": 7.51, "DD-r²SCAN": 12.68, "HISS": 7.97, "r²SCAN": 6.19}, "longest_move_of_an_atom_Å": {"HSE06": 0.6, "DD-r²SCAN": 0.76, "HISS": 0.62, "r²SCAN": 0.49}, "part_of_each_relaxation_energy_from_ions_beyond_the_cell_eV": 0.33, "states": [{"charge": 0, "net_spin_μB": 0, "structure_in_HSE06": "One O lies between the sites, with 1 O at 1.31 Å. One O lies between the sites, with 2 Si at 1.66 to 1.69 Å. A 2-fold site of O is empty, 3.21 Å from the O and 1.65 Å from the O. A 4-fold site of Si is empty, 1.78 Å from the O and 1.63 Å from the O. A 2-fold site of O is empty, 1.89 Å from the O and 1.38 Å from the O. Those two atoms are 2.63 Å apart.", "relaxation_energy_eV": {"HSE06": 1.94, "DD-r²SCAN": 2.44, "HISS": 2.22, "r²SCAN": 1.29}, "phonon_energy_meV": {"HSE06": 17, "DD-r²SCAN": 18, "HISS": 17, "r²SCAN": 15}, "Huang_Rhys_factor": {"HSE06": 100.0, "DD-r²SCAN": 120.0, "HISS": 110.0, "r²SCAN": 65.0}}, {"charge": -1, "net_spin_μB": 1, "structure_in_HSE06": "One O lies between the sites, with 1 O at 1.43 Å and 1 Si at 1.74 Å. One O lies between the sites, with 2 Si at 1.59 to 1.78 Å. A 2-fold site of O is empty, 3.15 Å from the O and 1.39 Å from the O. A 4-fold site of Si is empty, 1.69 Å from the O and 1.60 Å from the O. A 2-fold site of O is empty, 1.58 Å from the O and 1.69 Å from the O. Those two atoms are 2.50 Å apart.", "relaxation_is_a_rough_one_from_an_extended_curve_in": "HSE06, DD-r²SCAN and HISS", "relaxation_energy_eV": {"DD-r²SCAN": 2.96, "HISS": 2.85}, "phonon_energy_meV": {"HSE06": 28, "DD-r²SCAN": 25, "HISS": 31, "r²SCAN": 24}, "Huang_Rhys_factor": {"HSE06": 67.0, "DD-r²SCAN": 110.0, "HISS": 84.0, "r²SCAN": 45.0}}], "electron_capture": {"reaction": "v_Si(0) + e⁻ → v_Si(-1)", "centre": "neutral", "energy_released_eV": {"HSE06": 4.5, "DD-r²SCAN": 5.49, "HISS": 4.94, "r²SCAN": 4.29}, "barrier_rests_on_an_extended_curve_in": "HSE06, DD-r²SCAN, HISS and r²SCAN", "barrier_on_the_curves_eV": {"HSE06": "0.5 to 1.1, by where the extension begins", "DD-r²SCAN": "over 1.8", "HISS": "0.3 to 1.1, by whether the extension is straight or follows the carrier's eigenvalue, whose 1.1 is usually the nearer", "r²SCAN": "over 2.5"}, "Marcus's_barrier_eV": {"HSE06": 0.73, "DD-r²SCAN": 0.72, "HISS": 0.57, "r²SCAN": 1.67}, "emitted_light_eV": {"r²SCAN": 2.94}, "absorbed_light_that_frees_the_carrier_eV": {"HSE06": 6.44, "DD-r²SCAN": 7.93, "HISS": 7.16, "r²SCAN": 5.58}, "no_cross_section": "The curves give none."}, "hole_capture": {"reaction": "v_Si(-1) + h⁺ → v_Si(0)", "centre": "attractive", "energy_released_eV": {"HSE06": 3.33, "DD-r²SCAN": 5.09, "HISS": 4.04, "r²SCAN": 2.32}, "barrier_rests_on_an_extended_curve_in": "HSE06, DD-r²SCAN, HISS and r²SCAN", "barrier_on_the_curves_eV": {"r²SCAN": "0.3 to 0.5, by where the extension begins"}, "Marcus's_barrier_eV": {"HSE06": 0.2, "DD-r²SCAN": 0.53, "HISS": 0.22, "r²SCAN": 0.19}, "emitted_light_eV": {"HSE06": 1.39, "DD-r²SCAN": 2.65, "HISS": 1.82, "r²SCAN": 1.03}, "its_width_at_0_K_eV": {"HSE06": 0.56, "DD-r²SCAN": 0.56, "HISS": 0.61, "r²SCAN": 0.52}, "absorbed_light_that_frees_the_carrier_eV": {"r²SCAN": 3.67}, "doubts_on_the_cross_section": "An attractive centre often captures much faster through its hydrogen-like states.", "direct_multiphonon_cross_section_at_300_K_cm²": {"HSE06": 4.1e-18, "HISS": 1.1e-19}, "its_range_among_the_hybrids_in_decades": 1.6, "in_HSE06": {"coupling_eV_per_u½Å": 0.019, "coupling_taken_at": "v_Si(-1)", "Sommerfeld_factor_at_300_K": 63.0, "coefficient_at_300_K_cm³_per_s": 2.3e-11, "cross_section_cm²": {"150 K": 2.4e-18, "450 K": 9e-18}, "its_activation_energy_near_300_K_eV": 0.04}}, "agreement_between_methods": {"the_level_lies": {"in the gap's lower half": "HSE06, DD-r²SCAN, HISS and r²SCAN"}, "the_electron's_capture_is": {"inverted": "HSE06, DD-r²SCAN, HISS and r²SCAN"}, "the_hole's_capture_is": {"inverted": "HSE06, DD-r²SCAN, HISS and r²SCAN"}, "range_of_λ_among_the_hybrids_as_percent_of_its_mean": 27}, "atoms_in_HSE06": {"orbital_that_takes_the_carrier": "By Löwdin's projections at x = 0.5 and one k-point, which can make like atoms differ, it has 64% on O2 (mostly p) and 30% on O3 (mostly p), and 0% on the half of the atoms that is furthest from the defect.", "bonds_and_near_distances_that_change_most_Å_from_0_to_-1": ["O2–Si1 2.432 → 1.741", "O4–O3 2.955 → 2.627", "O1–O3 2.807 → 2.500", "Si1–O6 1.684 → 1.824", "O2–O1 2.629 → 2.502", "O2–O3 1.309 → 1.433", "O1–Si1 1.692 → 1.783", "Si3–O3 1.714 → 1.642", "Si2–O1 1.662 → 1.595"], "columns": "atom | place at x = 0, in Å from the defect's middle | move to x = 1, in Å | moments at x = 0 and 1, in μB | Bader charges likewise", "nearest_atoms": ["O1 | 0.80 -0.55 -0.39 | -0.27 -0.30 -0.04 | 0.00 0.00 | -1.65 -1.65", "O2 | -0.62 0.49 1.56 | 0.32 0.10 -0.13 | 0.65 0.01 | -0.19 -0.75", "Si1 | 1.63 -0.27 1.05 | -0.41 0.10 0.01 | 0.00 0.00 | 3.33 3.33", "O3 | -1.57 -0.28 1.09 | 0.11 0.30 -0.28 | 0.30 0.04 | -0.66 -0.88", "Si2 | 0.83 -1.66 -1.63 | -0.09 -0.15 -0.06 | 0.00 0.00 | 3.34 3.33", "O4 | -1.23 1.50 -1.24 | 0.24 0.12 0.02 | -0.88 0.84 | -0.86 -0.88", "O5 | -0.44 -2.43 -2.42 | -0.07 -0.20 -0.04 | 0.00 0.00 | -1.66 -1.67", "O6 | 1.87 1.09 2.01 | -0.04 -0.01 0.24 | 0.00 0.00 | -1.66 -1.64", "Si3 | -3.13 0.12 1.68 | 0.23 0.03 -0.09 | 0.01 0.00 | 3.33 3.33", "O7 | 3.18 -0.55 0.61 | -0.43 0.34 -0.23 | 0.00 0.00 | -1.67 -1.67"]}, "curves_in_HSE06": {"columns": "x | Q in u½Å | the cell's energy in eV above its own minimum, of v_Si(0) | of v_Si(-1). Brackets mark a point that the curve leaves out, as one charge's electrons are changing their state there or before it, and a dash one that wasn't obtained.", "points": ["-0.96 | -7.18 | 2.632 | (4.270)", "-0.74 | -5.56 | 1.434 | (2.990)", "-0.52 | -3.91 | 0.641 | (2.108)", "-0.29 | -2.20 | 0.181 | (1.550)", "0.00 | 0.00 | 0.000 | (1.197)", "0.17 | 1.25 | 0.047 | (1.067)", "0.33 | 2.50 | 0.176 | (0.903)", "0.50 | 3.76 | 0.380 | 0.673", "0.67 | 5.01 | 0.670 | 0.386", "0.83 | 6.26 | 1.072 | 0.120", "1.00 | 7.51 | 1.608 | 0.000", "1.19 | 8.94 | (2.261) | 0.235", "1.29 | 9.73 | – | 0.636", "1.41 | 10.63 | – | 1.446", "1.53 | 11.46 | – | 2.654"]}, "host_crystal": {"primitive_cell_Å": ["4.9192 0.0000 0.0000", "-2.4596 4.2602 0.0000", "0.0000 0.0000 5.4160"], "supercell_matrix": [[-2, 1, 0], [-2, -3, 0], [2, 1, 2]], "nearest_image_Å": 13, "means_over_directions_in_r²SCAN": {"optical_permittivity": 2.4, "static_permittivity": 4.5, "mean_longitudinal_optical_phonon_meV": 124}, "masses_of_one_band_and_valley_in_HSE06": {"electron": {"density_of_states": 0.49, "harmonic_mean": 0.49}, "hole": {"density_of_states": 4.2, "harmonic_mean": 3.0}}}, "notes_on_the_results": {"notes_with_values_in_HSE06_unless_they_name_another_method": ["This v_Si(0) lies 1.01 eV above the lowest that was found at that charge, and so is metastable. The level between the two charges' lowest states is at 4.34 eV from the valence band's edge.", "v_Si(0) has opposed moments, and may be a broken-symmetry stand-in for its true spin state.", "v_Si(-1) is never the lowest charge (a negative U), by at least 0.08 eV: 0 and -2 are equal at 4.26 eV from the valence band's edge.", "In HSE06, DD-r²SCAN, HISS and r²SCAN v_Si(-1) changes its electronic state on the way to the conduction band, probably as its remaining hole hops to the carrier's atom. Its curve is extended from before that change.", "In HSE06, DD-r²SCAN and HISS an atom moves by over 0.6 Å, so one straight vibration describes the change only roughly.", "In DD-r²SCAN and r²SCAN an atom ended over 0.25 Å from its start, so the values are for another structure than HSE06's.", "In DD-r²SCAN the bound on the electron's barrier holds only on this straight line. Two parabolas with the mean relaxation energy would cross at under half that height, so a bent path may be far lower.", "In DD-r²SCAN and HISS the curves leave out one or more points at or between the minima, from where the energy or slope breaks from their trend, so barriers beyond that are less sure.", "A level that involves a strongly relaxed state can depend on the cell. "]}, "run_times": ["HSE06 relaxation and search for lower electronic states in our DFT code, 4 runs (143 atoms): 16 to 50 s each on one H200.", "HSE06 in our DFT code: both charges' relaxations, the points of both curves, and the searches for lower electronic states (143 atoms): 210 s on one H200.", "HSE06 relaxation of the perfect supercell, and band edges in the primitive cell, in our DFT code (144 atoms): 15 s on one H200.", "HSE06 electron–phonon couplings with the band edges in our DFT code (143 atoms): 152 s on one H200.", "DD-r²SCAN in our DFT code: both charges' relaxations, the points of both curves, and the searches for lower electronic states (143 atoms): 343 s on one H200.", "DD-r²SCAN relaxation of the perfect supercell, and band edges in the primitive cell, in our DFT code (144 atoms): 14 s on one H200.", "HISS in our DFT code: both charges' relaxations, the points of both curves, and the searches for lower electronic states (143 atoms): 277 s on one H200.", "HISS relaxation of the perfect supercell, and band edges in the primitive cell, in our DFT code (144 atoms): 24 s on one H200.", "r²SCAN in our DFT code: both charges' relaxations, the points of both curves, and the searches for lower electronic states (143 atoms): 447 s on 32 vCPUs (AMD EPYC).", "r²SCAN relaxation of the perfect supercell, and band edges in the primitive cell, in our DFT code (144 atoms): 10 s on 32 vCPUs (AMD EPYC)."]}